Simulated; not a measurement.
{"formula": "Mg2Pd5GaSi2", "space_group": "P4/mbm", "property": "optical response and colour of a metal", "method": {"name": "r²SCAN", "program": "dft", "known_error": "In our tests on 21 metals, its reflectance near 633 nm missed the measured one by 4 percentage points in the median, but by 19 to 28 in copper, TiN and AuAl₂, and in an earlier test by 38 in VN."}, "notes": ["The spectrum is that of independent particles, without local fields or spin–orbit coupling. The free electrons' damping isn't calculated, but taken as 0.1 eV. The transitions between bands are smeared by 0.1 eV, and their lifetimes, which would smooth peaks and dips, are left out.", "A reflectance is a flat surface's at normal incidence, and the colour is that of its mirror reflection in daylight. They and ε are means over polarisations. The film is free-standing and has that mean ε, and the sunlight is AM1.5G. The sphere is far smaller than the wavelength, and a value for a range is a mean over photon energy.", "The lowest plasmon is taken as the first energy at which ε₁ rises through zero with an ε₂ under 2, or under 5 if that zero is sharp. The strongest peak of energy loss can lie far higher. Over 8 eV ε₁ often grazes zero, so the plasmon can be many eV wide, and another zero could have counted. Its energy hasn't been tested against measurement."], "structure": {"cell": {"a": 9.615, "c": 3.364}, "sites": [["Mg", "4g", 0.1705, 0.6705, 0], ["Pd", "2c", 0, 0.5, 0.5], ["Pd", "8j", 0.072, 0.2024, 0.5], ["Ga", "2a", 0, 0, 0], ["Si", "4g", 0.3703, 0.8703, 0]], "relaxed_in": "r²SCAN", "starting_structure": "a calculated one from the Alexandria database"}, "values": {"unscreened_plasma_energy_of_free_electrons_eV": 4.02, "least_unscreened_plasma_energy_over_polarisations_eV": 3.33, "polarisation_of_plasmon_and_onset": "along c", "lowest_plasmon_eV": 12.63, "interband_onset_eV": null, "reflectance_percent": {"450 nm": 47, "550 nm": 58, "633 nm": 56, "650 nm": 57}, "permittivity_at_633_nm": {"ε1": -4.8, "ε2": 13}, "interband_ε2": {"0.5 eV": 100, "0.75 eV": 60, "1 eV": 37, "1.25 eV": 26, "1.5 eV": 16, "2 eV": 14, "3 eV": 8.0, "5 eV": 6.5}, "plasmonic_quality_−ε1/ε2_at_633_nm": 0.35, "colour_CIELAB": {"L*": 80, "a*": -6, "b*": 9, "C*": 10}, "sunlight_absorbed_by_an_opaque_piece_percent": 35, "daylight_through_a_10_nm_film_percent": 31, "width_of_hyperbolic_range_eV": 0.0, "absorption_of_a_small_sphere_in_water_um2_per_um3": {"400 to 700 nm": 24, "700 to 1350 nm": 5.2}, "mean_interband_ε2_from_800_to_2500_nm": 43}, "ground_state": {"method": "r²SCAN", "program": "dft", "energy_above_hull_meV_per_atom": 69, "magnetic_order": "none"}, "notes_on_the_results": {"notes": ["The free electrons' plasma energy is 4.02 eV (3.3 across c and 5.1 along c). The plasmon is given for light polarised along c, where the crystal conducts best. That polarisation's ε₁ first rises through zero at 4.32 eV, but with an ε₂ of 5.6 that is too damped to count as a plasmon. The lowest zero that is sharp, or has little loss, is the plasmon at 12.63 eV.", "For light polarised along c, the ε₂ of the transitions between bands is already over 1 at 0.3 eV, the lowest energy that is looked at, so no onset is given. A clear window, in which it stays under 1 just above the plasmon, is looked for only where the plasmon lies under 5 eV.", "The absorption of a small sphere of it in water has no strong, clear peak between 0.5 and 5 eV, but rises to 60 μm² per μm³ by 5 eV. The sphere's plasmon needs ε₁ near −3.5 and a small ε₂.", "From 3.57 eV to 4.31 eV, ε₁ is negative for one polarisation and positive for another, and that is the widest of several such stretches. But to count as hyperbolic it has to be larger in size than ε₂ in both, and no such range is 0.05 eV wide. Within that stretch it comes nearest at 4.10 eV, where ε is 0.88 + 6.3i across c and −0.75 + 5.4i along c."]}, "run_times": {"this_property": ["r²SCAN single point with independent-particle optics (20 atoms, 224 k-points, 112-point k-mesh for the optics, 278 bands, k·p interpolation between the k-points): 6.8 min on 4 vCPUs (Intel Xeon)."]}}